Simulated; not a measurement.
{"formula": "MgPuBr4", "space_group": "P2/m", "property": "relaxed structure and formation energy", "method": {"name": "r²SCAN+rVV10", "program": "dft", "known_error": "On compounds of Pa to Cm in our tests, with or without rVV10, it missed over 50 measured formation enthalpies by 0.07 to 0.08 eV per atom and 147 volumes by 2.2% on average."}, "notes": ["A learned potential took the relaxation's first steps, and DFT finished it. No distortion of lower symmetry was looked for, except any that an order of spins or orbitals brings, so the crystal may be unstable against one.", "The values with spin–orbit coupling rest on a further run, with no atom moved and the spins started along c. All the others leave it out. With Pa to Cm we haven't tested the coupling's effect on the formation energy against measurement, and it can differ much between functionals and between programs.", "The hull is built from a list of measured and predicted phases of these elements, in the same method. Most of those were relaxed by a learned potential and then loosely by DFT, which in a few left the potential's cell as it was.", "In our tests the cohesive energies of Th to Cm missed by up to 1 eV per atom.", "The density takes Pu's mass number as 244.", "A label such as Br1 counts that element's sites, in the structure's order.", "Our list of phases has no other structure of this formula, so none was compared.", "A partly filled 5f shell has several states in r²SCAN, and a calculation can end in one that is up to 0.1 eV per atom above the lowest, with another gap and another ranking of the magnetic orders. In our tests, r²SCAN put plutonium's dihalides, Pu₂Cl₅ and Pu₂Br₅ 50 to 150 meV per atom below mixtures of the metal and the trihalide. That is doubtful, since a study of the phase diagram of Pu and PuCl₃ found no lower chloride (Los Alamos report LADC-5728).", "The moments on plutonium are the spins alone, without the orbital moment, which opposes the spin and is usually as large or larger. The real moments on plutonium, and their order, may be quite different, or they may vanish. With five 5f electrons plutonium's real moment is about 1 μB at most, and with six it is zero, so a larger spin here doesn't mean a larger real moment.", "Plutonium has no stable isotope, so this crystal is radioactive.", "With spin–orbit coupling a gap in r²SCAN+rVV10 is usually too narrow, so it needn't be nearer the real one than the gap without.", "r²SCAN+rVV10 can choose the wrong magnetic order, or give one to a crystal that really has none."], "caution": "Some of these results are doubtful; see the notes after them.", "values": {"formation_energy_eV_per_atom": -1.717, "energy_above_hull_meV_per_atom": 53, "cohesive_energy_eV_per_atom": 3.63, "band_gap_eV": 0.2, "gap_is_direct": true, "least_direct_gap_eV": 0.2, "density_g_per_cm3": 5.48, "volume_Å3_per_atom": 29.71, "magnetic_order": "ferromagnetic", "kind_of_order_is_decided_in_this_method": false, "net_moment_μB_per_formula_unit": 6.0, "formation_energy_with_spin_orbit_eV_per_atom": -1.666, "band_gap_with_spin_orbit_eV": 0.0, "dimensions_of_bonding": 2, "is_polar": false, "nearest_neighbours_Å": {"Mg–Br": 2.67, "Pu–Br": 2.98}, "neighbours": {"Mg": "6 Br (4 at 2.67 and 2 at 2.70 Å) [MgBr₆ octahedron]", "Pu": "6 Br (2 at 2.98 and 4 at 3.00 Å) [PuBr₆ octahedron, angles 79 to 101°]", "Br1": "1 Mg at 2.70 Å and 2 Pu at 3.00 Å", "Br2": "2 Mg at 2.67 Å (91° apart) and 1 Pu at 2.98 Å"}, "shortest_distances_of_other_pairs_Å": {"Mg–Mg": 3.82, "Pu–Pu": 3.82}, "lowest_mixture_of_other_formulas": [{"formula": "Pu2Br5", "space_group": "P2_1/m", "share_of_atoms": 0.583, "formation_energy_eV_per_atom": -1.935, "structure_is_by_analogy": true}, {"formula": "MgBr2", "space_group": "P-3m1", "share_of_atoms": 0.375, "formation_energy_eV_per_atom": -1.71, "structure_is_from": "the Materials Project"}, {"formula": "Mg", "share_of_atoms": 0.042}], "energy_above_that_mixture_meV_per_atom": 53}, "structure": {"cell": {"a": 6.313, "b": 3.822, "c": 7.41, "beta": 94.32}, "sites": [["Mg", "1a", 0, 0, 0], ["Pu", "1f", 0, 0.5, 0.5], ["Br", "2m", 0.2672, 0, 0.3024], ["Br", "2n", 0.2373, 0.5, 0.8633]], "relaxed_in": "r²SCAN+rVV10", "before_relaxation": {"source": "a calculated one from the Alexandria database", "space_group": "P2/m", "cell": {"a": 6.974, "b": 3.911, "c": 7.431, "beta": 94.24}, "sites": [["Mg", "1a", 0, 0, 0], ["Pu", "1f", 0, 0.5, 0.5], ["Br", "2m", 0.2384, 0, 0.3082], ["Br", "2n", 0.2175, 0.5, 0.8651]]}}, "notes_on_the_results": {"notes": ["Through its 6 Br, Mg shares edges with 2 Mg and 4 Pu. Through its 6 Br, Pu shares edges with 4 Mg and 2 Pu.", "The strongest bonds, judged by their lengths, form layers, and the shortest contact between those is Br–Br at 3.75 Å.", "The formation energy is relative to hcp Mg, distorted δ-Pu (not its usual form, antiferromagnetic in r²SCAN+rVV10, unlike the real metal) and solid Br₂.", "The magnetic order is undecided, since the lowest states are too close to rank with confidence.", "The gap depends on the order: in r²SCAN+rVV10 and on the same k-points, another state, with opposed spins and no net moment, has a gap that is 0.09 eV wider.", "The band gap is direct, at the zone-boundary point k = (0, 0.5, 0.5). Both edges of the gap belong to the majority spin. r²SCAN puts the filled 5f levels of plutonium too high and the empty ones too low, so the real gap may be much wider than r²SCAN's, as it was by 1.5 to 2 eV in our tests of three dioxides. Here k is in the reciprocal axes of the conventional cell.", "With spin–orbit coupling it has no gap, as the valence and conduction bands, of both spins together, touch."]}, "run_times": {"relaxation_and_ground_state": ["The learned potential PET-OMat, first guess at the structure, which DFT may not use (6 atoms): 7 s on 4 vCPUs (Intel Xeon).", "r²SCAN+rVV10 single point, 6 runs (6 atoms, spin-polarised): from 36 s (96 k-points, light settings) to 61 s (144 k-points, light settings) on 4 vCPUs (Intel Xeon), summing to 5.0 min.", "r²SCAN+rVV10 single point, 13 runs (spin-polarised): from 9 s (12 atoms, 60 k-points, light settings) to 43 s (6 atoms, 256 k-points) on 16 vCPUs (Intel Xeon), summing to 4.8 min.", "r²SCAN+rVV10 relaxation, 5 runs (spin-polarised): from 34 s (6 atoms, 96 k-points, 3 steps) to 2.6 min (6 atoms, 90 k-points, 12 steps) on 16 vCPUs (Intel Xeon), summing to 5.7 min.", "r²SCAN+rVV10 single point with band energies, 3 runs (6 atoms, 224 k-points, spin-polarised): from 33 s (bands at 9 k-points) to 46 s (bands at 224 k-points) on 16 vCPUs (Intel Xeon), summing to 1.9 min.", "r²SCAN+rVV10 single point with band energies (6 atoms, 72 k-points, bands at 16 k-points, spin-polarised): 71 s on 4 vCPUs (Intel Xeon).", "r²SCAN+rVV10+SOC single point with band energies (6 atoms, 72 k-points, bands at 16 k-points): 53 s on 16 vCPUs (Intel Xeon).", "Together these used 4.0 vCPU-hours."]}}